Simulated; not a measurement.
{"material": "AgMg(110) on ScN(001) (rock salt structure)", "family": "metal films on covalent crystals", "design": {"metal": "AgMg(110)", "substrate": "ScN(001)"}, "interface": "AgMg(110) on ScN(001) (rock salt structure)", "metal_structure": "caesium chloride", "model": "A clean film on a clean face, at 0 K. It is strained to a common cell with at least six of its atoms to a layer, and never to a smaller one or a multiple of that, even where the two lattices match, so it usually meets the face at many different sites. The work of adhesion is the work to part them, or twice the metal's surface energy if that is less. The contact angle follows from it by the Young–Dupré equation.", "method": "r²SCAN+rVV10 with PAW at 450 eV, in the DFT code. The learned potential PET-MAD searched for the face's reconstruction and the film's placing, and DFT relaxed the lowest that it found, with the ceramic's lower half held and the film's outer layers rigid. There is no dipole correction. Each material's crystal and surface energy, and an insulator's band edges, were calculated once beforehand, and aren't among this design's timed runs.", "check_against_measurements": {"summary": "This method failed its check. The work of adhesion was compared with published wetting, mostly read at second hand. Nearly all is of liquid drops, whose works were divided by 0.78, the median ratio of the liquids' measured tensions to the calculated surface energies. On 27 pairs, changes were 0.65 J/m² off, where 0.45 was allowed and predicting none gives 0.61, and the values were 0.7 J/m² too high on average, perhaps because the measured faces were oxidised. Changes of metal on one crystal were 0.44 off, against 0.70, and changes of crystal 0.92, against 0.36. The angle was not scored, and the height and the barrier are unchecked. Only six of the listed crystals were compared, and no film of Sb, Bi or a compound.", "properties": {}}, "warnings": ["A barrier below about 1 eV may be no barrier at all, since r²SCAN's Fermi level stops near its own conduction edge, which lies up to 0.8 eV below HSE06's.", "The film is perfectly ordered, and none of its elements is let gather at a face. Its contact angle is only formal."], "caution": "Some of these results are doubtful; see the notes after them.", "work_of_adhesion_J_per_m2": 1.02, "work_to_part_J_per_m2": 1.02, "work_to_part_before_sides_relax_J_per_m2": 1.48, "work_to_part_by_PET_MAD_J_per_m2": 0.9, "given_back_as_sides_relax_J_per_m2": {"film": 0.37, "ceramic": 0.09}, "contact_angle_degrees": 94, "metal_surface_energy_J_per_m2": 1.09, "ceramic_surface_energy_mean_of_both_faces_J_per_m2": 1.58, "first_layer_above_highest_ceramic_atom_angstrom": 2.5, "first_layer_to_nearest_ceramic_atom": {"Ag–Sc": {"least_angstrom": 3.09, "mean_angstrom": 3.14, "film_atoms": 4, "film_atoms_near_the_least": 4, "near_means_within_angstrom": 0.35}, "Ag–N": {"least_angstrom": 2.39, "mean_angstrom": 2.94, "film_atoms": 4, "film_atoms_near_the_least": 2, "near_means_within_angstrom": 0.35}, "Mg–Sc": {"least_angstrom": 2.91, "mean_angstrom": 3.05, "film_atoms": 4, "film_atoms_near_the_least": 4, "near_means_within_angstrom": 0.35}, "Mg–N": {"least_angstrom": 2.15, "mean_angstrom": 2.62, "film_atoms": 4, "film_atoms_near_the_least": 3, "near_means_within_angstrom": 0.35}}, "in_the_top_angstrom_of_a_cell_of_the_bare_face": "1 N and 1 Sc", "area_angstrom2": 60.5, "film_principal_strains": [0.0241, -0.0344], "angle_as_laid_between_film_shortest_in_plane_bond_and_face_shortest_repeat_degrees": 8.1, "k_mesh": [6, 2, 1], "electron_barrier_with_HSE06_edges_eV": -0.37, "ceramic_HSE06_gap_on_its_mesh_eV": 0.91, "barrier_range_over_the_middle_atoms_eV": 0.47, "barrier_definition": "The bulk's HSE06 conduction edge, lined up on the electrostatic potential at the slab's middle atoms, less the slab's r²SCAN+rVV10 Fermi level. The range is the span of those atoms' line-ups. That span is between single sites of a thin, relaxed slab, and isn't the mean's error. In 173 test designs the innermost atoms alone moved the mean by at most about 0.25 eV.", "bulk_HSE06_and_r2SCAN_edges_seconds_on_16_CPUs": 4, "crystals": ["ScN is indexed in Fm-3m, with a = 4.489 Å, as DFT relaxed it. It started from the Crystallography Open Database's entry 1539297, which PET-MAD relaxed first.", "AgMg is indexed in Pm-3m, with a = 3.288 Å, as DFT relaxed it. It started from the Crystallography Open Database's entry 1509456, which PET-MAD relaxed first."], "structure_relaxed_by_PET_MAD": {"cell_angstrom": [[3.174, 3.174, 0.0], [-9.523, 9.523, 0.0], [0.0, 0.0, 27.311]], "elements": ["Sc", "Sc", "Sc", "Sc", "Sc", "Sc", "N", "N", "N", "N", "N", "N", "Sc", "Sc", "Sc", "Sc", "Sc", "Sc", "N", "N", "N", "N", "N", "N", "Sc", "Sc", "Sc", "Sc", "Sc", "Sc", "N", "N", "N", "N", "N", "N", "Sc", "Sc", "Sc", "Sc", "Sc", "Sc", "N", "N", "N", "N", "N", "N", "Mg", "Mg", "Mg", "Mg", "Ag", "Ag", "Ag", "Ag", "Mg", "Mg", "Mg", "Mg", "Ag", "Ag", "Ag", "Ag", "Mg", "Mg", "Mg", "Mg", "Ag", "Ag", "Ag", "Ag", "Mg", "Mg", "Mg", "Mg", "Ag", "Ag", "Ag", "Ag"], "positions_angstrom": [[-4.761, 7.936, 5.506], [-7.936, 7.936, 5.506], [-1.587, 4.761, 5.506], [-4.761, 4.761, 5.506], [-7.936, 11.11, 5.506], [-1.587, 1.587, 5.506], [-6.349, 6.349, 5.5], [-6.349, 9.523, 5.5], [-3.174, 3.175, 5.5], [-3.174, 6.349, 5.5], [-0.0, 0.0, 5.5], [-0.0, 3.175, 5.5], [-6.349, 6.349, 7.69], [-6.349, 9.523, 7.69], [-3.174, 3.174, 7.69], [-3.174, 6.349, 7.69], [0.0, 0.0, 7.69], [0.0, 3.174, 7.69], [-4.762, 7.936, 7.69], [-7.936, 7.936, 7.69], [-1.587, 4.762, 7.69], [-4.762, 4.762, 7.69], [1.587, 1.587, 7.69], [-1.587, 1.587, 7.69], [-4.768, 7.944, 9.921], [-7.939, 7.94, 9.93], [-1.581, 4.756, 9.92], [-4.761, 4.762, 9.888], [1.587, 1.588, 9.95], [-1.583, 1.584, 9.93], [-6.343, 6.345, 9.944], [-6.344, 9.519, 9.968], [-3.179, 3.181, 9.942], [-3.175, 6.35, 9.946], [0.0, 0.001, 9.985], [-0.005, 3.181, 9.967], [-6.324, 6.326, 12.072], [-6.354, 9.529, 12.177], [-3.198, 3.199, 12.069], [-3.173, 6.348, 12.108], [-9.524, 9.523, 12.159], [0.005, 3.171, 12.175], [-4.744, 7.921, 12.12], [-7.9, 7.901, 12.262], [-1.602, 4.779, 12.117], [-4.762, 4.763, 12.229], [1.588, 1.588, 12.1], [-1.625, 1.626, 12.26], [1.168, 5.188, 14.438], [-1.587, 7.934, 14.395], [-4.34, 10.695, 14.44], [-6.346, 12.704, 15.332], [-1.71, 4.892, 14.627], [-4.638, 7.816, 14.62], [-6.835, 10.018, 15.198], [-9.032, 12.216, 15.196], [-0.865, 4.05, 17.178], [-3.172, 6.355, 16.874], [-5.474, 8.658, 17.175], [-7.932, 11.116, 17.409], [-0.351, 6.71, 16.565], [-2.82, 9.177, 16.548], [-5.047, 11.405, 17.262], [-7.645, 14.004, 17.26], [0.798, 5.561, 19.486], [-1.582, 7.942, 19.486], [-3.963, 10.323, 19.486], [-6.344, 12.704, 19.486], [-1.979, 5.164, 19.486], [-4.36, 7.545, 19.486], [-6.741, 9.926, 19.486], [-9.121, 12.307, 19.486], [-0.789, 3.974, 21.81], [-3.169, 6.355, 21.81], [-5.55, 8.736, 21.81], [-7.931, 11.116, 21.81], [-0.392, 6.752, 21.81], [-2.773, 9.132, 21.81], [-5.153, 11.513, 21.81], [-7.534, 13.894, 21.81]]}, "structure_relaxed_by_DFT": {"cell_angstrom": [[3.174, 3.174, 0.0], [-9.523, 9.523, 0.0], [0.0, 0.0, 27.311]], "elements": ["Sc", "Sc", "Sc", "Sc", "Sc", "Sc", "N", "N", "N", "N", "N", "N", "Sc", "Sc", "Sc", "Sc", "Sc", "Sc", "N", "N", "N", "N", "N", "N", "Sc", "Sc", "Sc", "Sc", "Sc", "Sc", "N", "N", "N", "N", "N", "N", "Sc", "Sc", "Sc", "Sc", "Sc", "Sc", "N", "N", "N", "N", "N", "N", "Mg", "Mg", "Mg", "Mg", "Ag", "Ag", "Ag", "Ag", "Mg", "Mg", "Mg", "Mg", "Ag", "Ag", "Ag", "Ag", "Mg", "Mg", "Mg", "Mg", "Ag", "Ag", "Ag", "Ag", "Mg", "Mg", "Mg", "Mg", "Ag", "Ag", "Ag", "Ag"], "positions_angstrom": [[-4.761, 7.936, 5.506], [-7.936, 7.936, 5.506], [-1.587, 4.761, 5.506], [-4.761, 4.761, 5.506], [-7.936, 11.11, 5.506], [-1.587, 1.587, 5.506], [-6.349, 6.349, 5.5], [-6.349, 9.523, 5.5], [-3.174, 3.175, 5.5], [-3.174, 6.349, 5.5], [-0.0, 0.0, 5.5], [-0.0, 3.175, 5.5], [-6.349, 6.349, 7.69], [-6.349, 9.523, 7.69], [-3.174, 3.174, 7.69], [-3.174, 6.349, 7.69], [0.0, 0.0, 7.69], [0.0, 3.174, 7.69], [-4.762, 7.936, 7.69], [-7.936, 7.936, 7.69], [-1.587, 4.762, 7.69], [-4.762, 4.762, 7.69], [1.587, 1.587, 7.69], [-1.587, 1.587, 7.69], [-4.768, 7.943, 9.922], [-7.939, 7.939, 9.933], [-1.58, 4.755, 9.923], [-4.761, 4.762, 9.898], [1.587, 1.588, 9.948], [-1.584, 1.585, 9.933], [-6.344, 6.345, 9.95], [-6.341, 9.516, 9.965], [-3.178, 3.179, 9.951], [-3.174, 6.349, 9.951], [0.0, 0.0, 9.978], [-0.007, 3.182, 9.965], [-6.326, 6.328, 12.084], [-6.358, 9.533, 12.178], [-3.196, 3.197, 12.084], [-3.174, 6.35, 12.116], [-9.522, 9.524, 12.161], [0.01, 3.165, 12.178], [-4.742, 7.917, 12.126], [-7.9, 7.902, 12.256], [-1.606, 4.782, 12.127], [-4.761, 4.762, 12.229], [1.588, 1.588, 12.083], [-1.622, 1.623, 12.256], [1.182, 5.17, 14.443], [-1.586, 7.937, 14.383], [-4.354, 10.706, 14.443], [-6.348, 12.7, 15.334], [-1.687, 4.866, 14.518], [-4.659, 7.837, 14.518], [-6.834, 10.012, 15.192], [-9.036, 12.214, 15.192], [-0.891, 4.072, 17.12], [-3.171, 6.352, 16.797], [-5.453, 8.634, 17.12], [-7.934, 11.114, 17.38], [-0.35, 6.706, 16.521], [-2.817, 9.173, 16.524], [-5.034, 11.388, 17.237], [-7.66, 14.014, 17.237], [0.797, 5.561, 19.435], [-1.584, 7.942, 19.435], [-3.964, 10.322, 19.435], [-6.345, 12.703, 19.435], [-1.98, 5.164, 19.435], [-4.361, 7.545, 19.435], [-6.742, 9.926, 19.435], [-9.122, 12.306, 19.435], [-0.79, 3.974, 21.76], [-3.171, 6.355, 21.76], [-5.551, 8.735, 21.76], [-7.932, 11.116, 21.76], [-0.393, 6.751, 21.76], [-2.774, 9.132, 21.76], [-5.155, 11.513, 21.76], [-7.535, 13.894, 21.76]]}, "notes_on_the_results": {"known_limit": "The size of a negative barrier is unsure. Such a value says only that this method finds no barrier, with r²SCAN+rVV10's Fermi level above even HSE06's bulk conduction edge. Electrons can then enter the ceramic and bend its bands over 1 to 3 nm, so the value depends on the depth at which it's read, which here is the middle of a thin slab. On TiO₂ and titanates, and less so on NaTaO₃ and WO₃, a negative value may come more from the line-up than from bending, as it depends on which atoms place the edge. Which atoms place the edge correctly wasn't established.", "warnings": ["With so narrow a gap in HSE06, the slab probably has next to none in r²SCAN, so the barrier means little."]}, "run_times": ["search of a film's placings with PET-MAD (80 atoms): 40 s on 16 vCPUs (Intel Xeon).", "r²SCAN+rVV10 relaxation of a slab, 5 runs (32 to 80 atoms): 39 to 222 s each on 16 vCPUs (Intel Xeon).", "r²SCAN+rVV10 levels of a slab (80 atoms): 106 s on 16 vCPUs (Intel Xeon)."]}